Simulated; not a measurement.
{"formula": "BaSrAgBi", "space_group": "F-43m", "property": "Pockels effect", "method": {"name": "r²SCAN perturbation theory for χ⁽²⁾, the Raman tensors and the Born charges, and r²SCAN+rVV10 finite displacements for the vibrations at Γ, in a clamped cell at 0 K and at low optical frequency", "program": "The DFT code, with our own scripts for combining those by Veithen, Gonze and Ghosez's formula", "known_error": "The error of these figures isn't known, since our tests against measurement counted no such run."}, "notes": ["A direction in square brackets is a lattice vector's.", "The values leave out spin–orbit coupling."], "caution": "Some of these results are doubtful; see the notes after them.", "structure": {"cell": {"a": 8.171}, "sites": [["Ba", "4a", 0, 0, 0], ["Sr", "4b", 0.5, 0.5, 0.5], ["Ag", "4c", 0.25, 0.25, 0.25], ["Bi", "4d", 0.75, 0.75, 0.75]], "relaxed_in": "r²SCAN+rVV10", "starting_structure": "a calculated one from the Alexandria database"}, "values": {"largest_r_pm_per_V": null, "largest_n3r_pm_per_V": null, "largest_n3r_over_the_permittivity_along_the_field_pm_per_V": null}, "ground_state": {"method": "r²SCAN+rVV10", "program": "dft", "energy_above_hull_meV_per_atom": 77, "magnetic_order": "none"}, "notes_on_the_results": {"notes": ["This run failed a check, so its figures are only in these notes, as calculated, and aren't given as values. In r²SCAN+rVV10 the gap is only 0.20 eV, under our limit of 0.3 eV, below which a response of third order may be far off.", "The electrons' response keeps r²SCAN's own gap, which is about 0.5 eV on its k-mesh, though a mesh can miss the band edges. The cell is clamped, as above its acoustic resonances, so the part that a piezoelectric strain adds is left out.", "r in pm/V, with its electrons' and its ions' parts in brackets, and x, y and z along a, b and c: r₄₁ = +0.07 (−0.67, +0.75), and symmetry gives the rest.", "The largest coefficient for any polarisation of the light and direction of the field is 0.08 pm/V, for light polarised along [111] and a field along [111]. The clamped permittivity along that field is 43.2.", "Of that coefficient, taken as positive, the electrons give −0.78 pm/V and the ions +0.86. The ions' largest parts come from the vibrations at 90 cm⁻¹ (+1.05 pm/V, with its kinetic energy 41% on Bi, 38% on Ba and 18% on Sr) and 101 cm⁻¹ (−0.19 pm/V, with 65% on Sr and 35% on Ba).", "The electrons' refractive index n at low frequency is 5.469. A field E changes the refractive index n by −n³rE/2.", "The product n³r reaches 13.6 pm/V, for about the same light and field as r.", "The ratio of n³r to the clamped permittivity along the field reaches 0.31 pm/V, for about the same light and field as r.", "The remaining notes are on the crystal's structure and ground state.", "In r²SCAN+rVV10, a gap as narrow as this crystal's is often half the real one, or less."]}, "run_times": {"this_property": ["r²SCAN DFPT Raman tensors and χ⁽²⁾ with their ground state (4 atoms, 4×4×4 k-mesh, 9×9×9 k-mesh for the density and further k-points of its own for the field's response): 8.7 min on 16 vCPUs (Intel Xeon).", "r²SCAN+rVV10 finite-difference Γ-point phonons with their ground state (4 atoms, 7×7×7 k-mesh): 21 s on 16 vCPUs (Intel Xeon).", "r²SCAN DFPT permittivity and Born charges with their ground state (4 atoms, 7×7×7 k-mesh, 11×11×11 k-mesh for the density and further k-points of its own for the field's response): 2.7 min on 4 vCPUs (AMD EPYC).", "Together these used 2.6 vCPU-hours."]}}